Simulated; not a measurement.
{"formula": "LaCuS2", "space_group": "Pnma", "property": "refractive index and optical absorption", "method": {"name": "r²SCAN by independent particles, moved to HSE06's gap, without excitons, local fields, phonons or spin–orbit coupling", "program": "dft", "known_error": "In our tests on 54 crystals with direct gaps over 1.2 eV, it missed the refractive index measured below the gap by 3% on average, while Abbe numbers were about a quarter too high, and absorption near the edge was often only half the measured."}, "notes": ["r²SCAN misplaces the f levels of La, so the transitions from or to them are unreliable.", "The onsets share the error of HSE06's gap. In our tests on 80 compounds of Cu or Ag, HSE06 missed the measured gap by 0.35 eV on average, and was usually too narrow.", "Coordinates of k are in the reciprocal axes of the conventional cell.", "The remaining notes are on the crystal's structure and ground state.", "r²SCAN puts Cu's and Ag's filled d levels too high, so such a compound's gap is typically 0.6 to 1.1 eV too narrow, and can close."], "caution": "The crystal's structure or ground state is in some doubt; see the notes after the results.", "values": {"refractive_index_at_long_wavelengths": 2.55, "electronic_permittivity": 6.48, "refractive_index_at_589_nm": 2.77, "refractive_index_at_589_nm_by_polarisation": {"along a": 2.68, "along b": 2.83, "along c": 2.8}, "birefringence_at_long_wavelengths": 0.094, "birefringence_at_589_nm": 0.151, "abbe_number": null, "onset_of_direct_absorption_at_1_per_μm_eV": 2.81, "onset_above_band_gap_eV": 0.16, "onset_of_direct_absorption_at_10_per_μm_eV": 2.99, "direct_absorption_at_589_nm_per_μm": 0, "efficiency_of_an_ideal_solar_cell_0.5_μm_thick_by_direct_absorption_percent": 7.1}, "structure": {"cell": {"a": 14.406, "b": 4.114, "c": 6.318}, "sites": [["La", "4c", 0.1359, 0.25, 0.0162], ["Cu", "4c", 0.459, 0.25, 0.1266], ["S", "4c", 0.3076, 0.25, 0.242], ["S", "4c", 0.468, 0.25, 0.7546]], "relaxed_in": "r²SCAN", "starting_structure": "a guess, made by putting other elements into another crystal's structure, and relaxing or resizing it with learned potentials"}, "ground_state": {"method": "r²SCAN", "program": "dft", "energy_above_hull_meV_per_atom": 78, "magnetic_order": "none"}, "notes_on_the_results": {"notes": ["Every transition is moved up by 0.75 eV, which makes the least direct gap 2.68 eV, as in HSE06. The band gap in HSE06 is 2.64 eV, and without phonons nothing is absorbed between the two.", "The transition across r²SCAN's least direct gap, at a point near k = (0, 0, 0.07), is forbidden or nearly so: its Kane energy 2|p|²/m is under 0.01 eV. The first transition at that point whose mean Kane energy is 1 eV or more lies 0.27 eV higher.", "Some polarisation reaches 1 per μm at 2.73 eV, and at 2.90 eV all of them do, a spread of 0.17 eV. By axis, it is first reached at 2.90 eV along a, 2.73 eV along b and 2.80 eV along c. In between, the strongest absorption falls back to 1.0 per μm, at 2.80 eV.", "Up to 10 eV, the mean ε₂, smoothed by 0.1 eV, has peaks of 7.1 at 3.6 eV, 8.2 at 4.3 eV and 7.2 at 7.3 eV.", "The mean index rises by 0.2391 from 656 to 486 nm, for an Abbe number of 7.4, which doesn't count, since the crystal absorbs at or near those wavelengths.", "Sunlight (AM1.5G) offers 4.6 mA/cm² above the band gap of 2.64 eV, of which a film 500 nm thick on a mirror, with no reflection at its front, absorbs 3.3. With only the radiative loss of a perfect absorber with that gap, a film's efficiency would be 7.1%.", "The remaining notes are on the crystal's structure and ground state.", "The crystal lies 78 meV per atom above another structure of this formula, one from our own calculations in space group Pnma too but with its atoms arranged differently.", "Another structure of this formula, a measured one (COD 2107253) in space group P2_1/c, lies 66 meV per atom below the crystal."]}, "run_times": {"this_property": ["HSE06 single point with band energies (16 atoms, 24 k-points, bands at 7 k-points): 25 s on 16 vCPUs (AMD EPYC).", "r²SCAN single point with independent-particle optics (16 atoms, 48 k-points, 24-point k-mesh for the optics, 202 bands, k·p interpolation between the k-points): 2.0 min on 4 vCPUs (AMD EPYC).", "r²SCAN single point with independent-particle optics (16 atoms, 48 k-points, 1 k-point for the optics, 76 empty bands): 30 s on 4 vCPUs (AMD EPYC).", "Together these used 17 vCPU-minutes."]}}